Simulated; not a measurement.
{"formula": "Ni13Zn3", "space_group": "Amm2", "property": "plasma frequency and Fermi velocity", "method": {"name": "r²SCAN", "program": "The DFT code and BoltzTraP2 26.3.1", "known_error": "In our tests on 28 metals, its plasma frequencies missed the measured ones by 13% in the median and were mostly too high, most of all in the magnets Fe and FeSn, at 1.7 and 2.6 times the measured."}, "notes": ["BoltzTraP2 interpolated the bands from 3629 irreducible k-points. The sums over the Fermi surface are at 300 K, without spin–orbit coupling. The plasma frequency is Drude's, unscreened. All electrons are taken to have one mean free path λ, which isn't calculated. Correlations that make electrons heavier are left out.", "These are the figures of the magnetic order that is given, and can change much with that order.", "The remaining notes are on the crystal's structure and ground state.", "r²SCAN can give a metal moments that are too large, or that the real one lacks, and can choose the wrong order."], "structure": {"cell": {"a": 7.078, "b": 6.962, "c": 7.079}, "sites": [["Ni", "2a", 0, 0, 0], ["Ni", "2a", 0, 0, 0.4892], ["Ni", "2b", 0.5, 0, 0.003], ["Ni", "4c", 0.2473, 0, 0.2439], ["Ni", "4d", 0, 0.2463, 0.2463], ["Ni", "4e", 0.5, 0.2492, 0.2431], ["Ni", "8f", 0.247, 0.2486, 0.9962], ["Zn", "2b", 0.5, 0, 0.488], ["Zn", "4c", 0.2463, 0, 0.7486]], "relaxed_in": "r²SCAN", "starting_structure": "a calculated one from the Alexandria database"}, "values": {"plasma_frequency_eV": 4.86, "rms_fermi_velocity_1e5_m_per_s": 3.04, "resistivity_times_mean_free_path_1e-16_ohm_m2": 10.0, "lowest_plasma_frequency_eV": 4.6, "highest_plasma_frequency_eV": 5.2, "resistivity_times_mean_free_path_along_best_axis_1e-16_ohm_m2": 9.28, "resistivity_times_mean_free_path_along_worst_axis_1e-16_ohm_m2": 10.5, "spin_polarisation_of_current_percent": 75}, "ground_state": {"method": "r²SCAN", "program": "dft", "energy_above_hull_meV_per_atom": 29, "magnetic_order": "ferromagnetic"}, "notes_on_the_results": {"notes": ["The plasma frequency is 5.20 eV along b, 4.77 along c and 4.60 along a, with a root mean square of 4.86.", "The resistivity times λ is 9.28 × 10⁻¹⁶ Ω m² along b, 10.3 along c and 10.5 along a, with a harmonic mean of 10.0.", "The mean plasma frequency is 4.55 eV for the majority spin and 1.72 eV for the minority spin, which add in squares. In these sums the two spins have 0.17 and 0.90 states per eV and atom, with root-mean-square velocities of 7.22 and 1.17 × 10⁵ m/s. With one relaxation time, the current's spin polarisation is 75%, in favour of the majority spin."]}, "run_times": {"this_property": ["r²SCAN single point with band energies, 30 runs (16 atoms, 500 k-points, spin-polarised): from 64 s (bands at 256 k-points) to 4.5 min (bands at 279 k-points) on 16 vCPUs, summing to 56 min.", "BoltzTraP2, band interpolation and Boltzmann transport, 4 runs (16 atoms, 27 bands): from 21 s (203 irreducible k-points) to 33 s (1,281 irreducible k-points) on 4 vCPUs (AMD EPYC), summing to 1.8 min.", "BoltzTraP2, band interpolation and Boltzmann transport (16 atoms, 27 bands, 3,629 irreducible k-points): 72 s on 32 vCPUs (AMD EPYC).", "Together these used 16 vCPU-hours."]}}